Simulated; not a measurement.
{"formula": "BaHf2O5", "space_group": "C2/m", "property": "point defect", "of": {"defect": "Nb on Hf's site", "site": ["Hf", "4i", 0.462, 0, 0.2918]}, "method": {"name": "DD-RSH-CAM supercell at one k-point, with the atoms held where r²SCAN left them after a search in PBEsol, and corrected for its size", "program": "VASP 6.6.1, with our DFT code for the band gap and the permittivities, and pydefect 0.10.1 for the correction", "known_error": "Seventeen donors' levels were 0.19 eV from measured ones on average, but the six deeper than 0.1 eV were 0.4 off and the worst 1.7."}, "notes": ["Where Nb has a partly filled d or f shell, its levels are less sure, since its structures and spins come from semilocal functionals, and a hybrid too can misplace such a shell.", "Only the nearest neighbours are listed, so longer bonds may be left out.", "The remaining notes are on the crystal's structure and ground state.", "The gap in r²SCAN is typically 20 to 30% too narrow, by our tests."], "structure": {"cell": {"a": 18.239, "b": 4.098, "c": 9.808, "beta": 102.3}, "sites": [["Ba", "2a", 0, 0, 0], ["Ba", "4i", 0.1484, 0, 0.4995], ["Hf", "4i", 0.2919, 0, 0.1292], ["Hf", "4i", 0.3421, 0, 0.8177], ["Hf", "4i", 0.462, 0, 0.2918], ["O", "2d", 0, 0.5, 0.5], ["O", "4i", 0.0379, 0, 0.7226], ["O", "4i", 0.1765, 0, 0.1612], ["O", "4i", 0.2371, 0, 0.8993], ["O", "4i", 0.297, 0, 0.6213], ["O", "4i", 0.3501, 0, 0.3193], ["O", "4i", 0.3872, 0, 0.0605], ["O", "4i", 0.4489, 0, 0.8077]], "relaxed_in": "r²SCAN", "starting_structure": "a guess, made by putting other elements into another crystal's structure, and relaxing or resizing it with learned potentials"}, "values": {"host_band_gap_eV": 6.5, "stable_charges": [1, 0, -1], "further_charges_may_be_stable": true, "transition_levels": [{"charges": "+1/0", "above_valence_band_eV": 4.35, "below_conduction_band_eV": 2.15}, {"charges": "0/-1", "above_valence_band_eV": 5.57, "below_conduction_band_eV": 0.93}]}, "ground_state": {"method": "r²SCAN", "program": "our DFT code", "energy_above_hull_meV_per_atom": 93, "magnetic_order": "none"}, "notes_on_the_results": {"notes": ["Charges from +1 to −3 were calculated, in a supercell of 72 atoms whose images lie 9.8 Å apart. There, at one mean-value k-point, away from Γ, VASP relaxed 20 defect structures with PBEsol, and then, with r²SCAN, the best at each charge that the defect held. A relaxation stops, often at its first step in the second functional, once it is predicted to gain under 4 meV more in the first or 8 meV in the second, and that gain is counted. One that runs out of steps may have up to 50 meV left. The size correction (after Kumagai and Oba) uses a static permittivity of 19 to 35 by axis. Of three sites it is on the one that is lowest at a charge of +1, by 0.05 and 0.63 eV in PBEsol. Its other charges were started only there, and on another site its levels may differ.", "VASP then ran DD-RSH-CAM on four of the defect's structures and on the perfect cell, with the atoms held. Those are the states that were stable in r²SCAN or might become so, with any other spin that lay lowest in PBEsol but that neither of the two could hold, and the hybrid hasn't tested any other charge. The valence-band top is the perfect cell's highest level, moved by r²SCAN's step from its k-point to the true top, and the gap of 6.5 eV is DD-RSH-CAM's by our DFT code. These values leave out spin–orbit coupling, which hardly changes the ground state's gap. DD-RSH-CAM's share of exact exchange falls from 100% at short range to 25% at long range, which is the inverse of the crystal's electronic permittivity, and is half way between at 0.3 Å. Where a band edge is made of d levels whose shell isn't full, DD-RSH-CAM's gap can be far too wide: by 1 to 3 eV in the monoxides from MnO to NiO (Liu et al., 2020, J. Phys.: Condens. Matter 32, 015502). In our tests it is 0.7 eV too wide in TiO₂, whose shell is empty, and in LiCoO₂, whose cobalt has no moment, it is 6.5 eV where HSE06 gives 4.2.", "A charge of −3 isn't counted, since its last carriers are probably the band's own, which only so small a cell holds near the defect.", "As the Fermi level rises through the gap, the defect's charge seems to go from +1 to 0, then −1, then −3. (+1/0) lies 4.35 eV above the valence-band top and 2.15 eV below the conduction-band bottom. (0/−1) lies 5.57 eV above the valence-band top and 0.93 eV below the conduction-band bottom. (−1/−3) isn't settled: at a charge of −2, its hole might trap itself in so polar a crystal, and no distortion that would trap it was calculated. Whatever that state's energy, the charges −1 and −3 cross 6.00 eV above the valence-band top and 0.50 eV below the conduction-band bottom. The charge of −1 may not be stable at all, since the state at a charge of −2 may lie lower.", "Counting from the valence-band top, the study from r²SCAN's energies, in HSE06's gap of 5.1 eV, has (+1/0) at 3.72 eV; (0/−1) at 4.45 eV. That puts (+1/0) 1.39 eV and (0/−1) 0.66 eV below HSE06's conduction-band bottom.", "At a charge of +1, it has 6 O at 1.91 to 2.47 Å, where Hf had 6 O at 2.01 to 2.39 Å. At a charge of 0, with one unpaired electron and 83% of the atoms' spin on one Nb, it has 6 O at 2.00 to 2.34 Å, where Hf had 6 O at 2.01 to 2.39 Å. At a charge of −1, it has 6 O at 2.01 to 2.27 Å, where Hf had 6 O at 2.01 to 2.39 Å, and lies 0.3 Å off the site. At a charge of −3, it has 6 O at 2.02 to 2.24 Å, where Hf had 6 O at 2.01 to 2.39 Å, and lies 0.3 Å off the site."]}, "run_times": {"this_property": ["Our DFT code, r²SCAN DFPT permittivity and Born charges with their ground state (24 atoms, 24 k-points, further k-points of its own for the field's response): 41 s on 16 vCPUs (AMD EPYC).", "Our DFT code, RPA@r²SCAN dielectric matrix at one q-point with its ground state (24 atoms, 3 k-points, 1,494 empty bands, 150 eV screening cutoff): 66 s on 16 vCPUs (AMD EPYC).", "Our DFT code, DD-RSH-CAM single point (24 atoms, 25 k-points): 3.0 min on 16 vCPUs (AMD EPYC).", "Our DFT code, DD-RSH-CAM's screened stand-in single point with band energies (24 atoms, 25 k-points, bands at 2 k-points): 4.5 min on 16 vCPUs (AMD EPYC).", "Our DFT code, r²SCAN single point (24 atoms, 24 k-points): 13 s on 4 vCPUs (AMD EPYC).", "Our DFT code, HSE06 single point with band energies (24 atoms, 25 k-points, bands at 2 k-points): 3.7 min on 16 vCPUs (Intel Xeon).", "Our DFT code, r²SCAN single point with band energies (24 atoms, 60 k-points, bands at 4 k-points): 11 s on 16 vCPUs (AMD EPYC).", "Our DFT code, r²SCAN DFPT Γ-point phonons, permittivity and Born charges with their ground state (24 atoms, 24 k-points, further k-points of its own for the field's response): 95 s on 16 vCPUs (AMD EPYC).", "pydefect, finite-size charge corrections, 23 runs: 2 to 3 s each on 4 vCPUs (AMD EPYC), summing to 61 s.", "Its runs, timed or not, include those on the perfect crystal, and the semilocal search for the defect's structures."]}}